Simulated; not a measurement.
{"formula": "Li6Zn3(BO3)4", "space_group": "P-1", "property": "band gap under pressure", "method": {"name": "r²SCAN, from cells of slightly less and more volume with the shape and atoms relaxed, at 0 K", "program": "dft", "known_error": "In our tests of r²SCAN on nine mostly stiff crystals without moments, the gap's dE/d ln V was on average 1.0 eV from the measured one and its dE/dP 7 meV per GPa, though a soft crystal's error per GPa can be many times that."}, "notes": ["The remaining notes are on the crystal's structure and ground state.", "The gap in r²SCAN is typically 20 to 30% too narrow, by our tests."], "values": {"gap_slope_with_pressure_meV_per_GPa": 56.8, "gap_slope_with_log_volume_eV": -4.16, "least_direct_gap_slope_with_log_volume_eV": -4.21, "hydrostatic_bulk_modulus_GPa": 73.1}, "structure": {"cell": {"a": 4.943, "b": 9.447, "c": 11.918, "alpha": 105.54, "beta": 101.79, "gamma": 104.2}, "sites": [["Li", "2i", 0.1135, 0.1501, 0.413], ["Li", "2i", 0.2087, 0.6268, 0.1775], ["Li", "2i", 0.2317, 0.9193, 0.2211], ["Li", "2i", 0.2612, 0.0968, 0.0648], ["Li", "2i", 0.2872, 0.3852, 0.5443], ["Li", "2i", 0.3742, 0.5342, 0.8166], ["Zn", "2i", 0.1579, 0.7326, 0.946], ["Zn", "2i", 0.2538, 0.1793, 0.6894], ["Zn", "2i", 0.3563, 0.7229, 0.6529], ["B", "2i", 0.1867, 0.4095, 0.3016], ["B", "2i", 0.2242, 0.9471, 0.8154], ["B", "2i", 0.2834, 0.7907, 0.4291], ["B", "2i", 0.2888, 0.3067, 0.9351], ["O", "2i", 0.0056, 0.7175, 0.0794], ["O", "2i", 0.0105, 0.7928, 0.4406], ["O", "2i", 0.0218, 0.444, 0.2108], ["O", "2i", 0.0666, 0.3461, 0.3785], ["O", "2i", 0.0726, 0.0065, 0.7384], ["O", "2i", 0.121, 0.9185, 0.9087], ["O", "2i", 0.3629, 0.8161, 0.3305], ["O", "2i", 0.4089, 0.3507, 0.8501], ["O", "2i", 0.4493, 0.2825, 0.0329], ["O", "2i", 0.4725, 0.7591, 0.514], ["O", "2i", 0.4746, 0.9162, 0.7972], ["O", "2i", 0.4839, 0.4391, 0.317]], "relaxed_in": "r²SCAN", "starting_structure": "a measured one from the Crystallography Open Database"}, "ground_state": {"method": "r²SCAN", "program": "dft", "energy_above_hull_meV_per_atom": 0, "band_gap_eV": 4.3, "magnetic_order": "none"}, "notes_on_the_results": {"notes": ["With 2% less and more volume (steps of 0.02 in ln V), and the shape and atoms relaxed, the pressure changes by +1.50 and −1.42 GPa, which is a bulk modulus of 73.1 GPa. Each 1% of volume changes a by 0.15%, b by 0.46% and c by 0.18%, and the angles too.", "The r²SCAN gap changes by +84 meV when squeezed and by −82 meV when stretched, so dE/d ln V is −4.16 eV and dE/dP is 56.8 meV per GPa.", "The least direct gap changes by +85 meV when squeezed and by −84 meV when stretched, so its dE/d ln V is −4.21 eV and its dE/dP is 57.6 meV per GPa."]}, "run_times": {"this_property": ["r²SCAN relaxation in a fixed cell, 9 runs (50 atoms, 96 k-points): from 28 s (3 steps) to 2.0 min (4 steps) on 16 vCPUs, summing to 10 min.", "r²SCAN single point with band energies, 3 runs (50 atoms, 24 k-points): from 20 s to 23 s (both of those: bands at 49 k-points) on 16 vCPUs, summing to 64 s.", "Together these used 2.9 vCPU-hours."]}}